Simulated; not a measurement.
{"formula": "BaMgZnIn2", "space_group": "I-4m2", "property": "Bader charges", "method": {"name": "r²SCAN, with Bader's analysis of the density", "program": "our DFT code", "known_error": "In our tests on over 100 crystals, our DFT code's and VASP's mean charges of an element differed by 0.01 e in the median, and by about 0.3 e at most, in perchlorates, where our DFT code's match a calculation with all the electrons."}, "notes": ["A Bader charge is not an oxidation state: in a salt it's usually smaller, and in an alloy it also counts how the atoms share the space.", "Our own script averages the atoms' charges, and gives any maximum of the density on a bond between two like atoms of a non-metal or metalloid to those atoms.", "Electrons between the atoms, as in an electride, count as an atom's unless the density has a maximum there."], "values": {"mean_charges_e": {"Ba": 1.22, "Mg": 1.35, "Zn": -0.34, "In": -1.12}, "mean_basin_volumes_Å3": {"Ba": 29.5, "Mg": 9.4, "Zn": 24.4, "In": 37.8}}, "structure": {"cell": {"a": 4.788, "c": 12.102}, "sites": [["Ba", "2a", 0, 0, 0], ["Mg", "2c", 0, 0.5, 0.25], ["Zn", "2d", 0, 0.5, 0.75], ["In", "4e", 0, 0, 0.3795]], "relaxed_in": "r²SCAN", "starting_structure": "a calculated one from the Alexandria database"}, "ground_state": {"method": "r²SCAN", "program": "our DFT code", "energy_above_hull_meV_per_atom": 68, "magnetic_order": "none"}, "run_times": {"this_property": ["Our DFT code, r²SCAN single point with Bader charges (5 atoms, 800 k-points): 17 s on 4 vCPUs (AMD EPYC)."]}}